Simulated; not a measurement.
{"series": "Ag adatoms at steps of Mg", "what_changes": "the step", "about": "These values are gathered from the members' own records, and the series may have further members that aren't given here. A pair of members is compared in the methods that have both. The methods disagree on it if two put it in opposite orders, each by more than any stated margin, and it's otherwise too close to tell if one is within that margin. Signs are counted likewise. A percentage is null where the mean size is within the margin. Agreement between methods doesn't show that they're right.", "quantities": [{"quantity": "barrier for hopping along the step's foot, in eV", "methods_and_checks": ["Plane-wave PAW in the DFT code. Sites and paths were searched on a learned potential that was corrected to each member's first method, and were converged in every semilocal one, while any hybrid's values are single points. The steps lie only four to six rows apart, and wider terraces weren't tried. That, the slab's thinness and its k-mesh can each move a small value by a large part of itself. A barrier for hopping is the highest saddle on the lowest route that was found from the adatom's lowest site to a copy of it, less that site's energy. Against 5 measured barriers along steps, r²SCAN+rVV10's median error is 35% (0.27 eV), and against 10 measured Ehrlich–Schwoebel barriers it is 0.15 eV (120% of their mean size), with 0.68 eV the worst. PBEsol's are 39% and 136%, and RPBE's 30% and 98%. Always guessing the median measured value would err by 18% and 0.05 eV (44%), so both miss our marks. It was noticed afterwards that one measured descent probably counts from a trap at the step's brink. Counted so, r²SCAN+rVV10's median error falls to 0.10 eV (85%), which still misses. Real steps have kinks, at which descent can be easier."], "members": [{"member": "a B step (with a triangular microfacet) of Mg(0001)", "note": "Its own record lists a doubt, and the adatom is only metastable on the surface.", "r²SCAN+rVV10": 0.257, "PBEsol": 0.264, "RPBE": 0.228}, {"member": "an A step (with a square microfacet) of Mg(0001)", "r²SCAN+rVV10": 0.435, "PBEsol": 0.425, "RPBE": 0.337}], "agreement": {"margin": 0.02, "all methods": {"on_each_member's_sign": {"agree": 2, "disagree": 0}, "on_each_pair's_order": {"agree": 1, "disagree": 0}}, "PBEsol against r²SCAN+rVV10": {"on_each_member's_sign": {"agree": 2, "disagree": 0}, "on_each_pair's_order": {"agree": 1, "disagree": 0}, "mean_difference": -0.0015, "mean_absolute_difference_as_percent_of_the_mean_size": 2.5, "mean_absolute_difference_in_changes_between_members_as_percent_of_their_mean_size": 9.6}, "RPBE against r²SCAN+rVV10": {"on_each_member's_sign": {"agree": 2, "disagree": 0}, "on_each_pair's_order": {"agree": 1, "disagree": 0}, "mean_difference": -0.0635, "mean_absolute_difference_as_percent_of_the_mean_size": 18.4, "mean_absolute_difference_in_changes_between_members_as_percent_of_their_mean_size": 38.8}}}, {"quantity": "Ehrlich–Schwoebel barrier, by a hop, in eV", "methods_and_checks": ["Plane-wave PAW in the DFT code. Sites and paths were searched on a learned potential that was corrected to each member's first method, and were converged in every semilocal one, while any hybrid's values are single points. The steps lie only four to six rows apart, and wider terraces weren't tried. That, the slab's thinness and its k-mesh can each move a small value by a large part of itself. An Ehrlich–Schwoebel barrier is the descent's saddle less that of the terrace's hop. Against 5 measured barriers along steps, r²SCAN+rVV10's median error is 35% (0.27 eV), and against 10 measured Ehrlich–Schwoebel barriers it is 0.15 eV (120% of their mean size), with 0.68 eV the worst. PBEsol's are 39% and 136%, and RPBE's 30% and 98%. Always guessing the median measured value would err by 18% and 0.05 eV (44%), so both miss our marks. It was noticed afterwards that one measured descent probably counts from a trap at the step's brink. Counted so, r²SCAN+rVV10's median error falls to 0.10 eV (85%), which still misses. Real steps have kinks, at which descent can be easier."], "members": [{"member": "a B step (with a triangular microfacet) of Mg(0001)", "note": "Its own record lists a doubt, and the adatom is only metastable on the surface.", "r²SCAN+rVV10": 0.177, "PBEsol": 0.187, "RPBE": 0.011}, {"member": "an A step (with a square microfacet) of Mg(0001)", "r²SCAN+rVV10": 0.16, "PBEsol": 0.177, "RPBE": -0.003}], "agreement": {"margin": 0.02, "all methods": {"on_each_member's_sign": {"agree": 0, "disagree": 0, "too_close_to_tell": 2}, "on_each_pair's_order": {"agree": 0, "disagree": 0, "too_close_to_tell": 1}}, "PBEsol against r²SCAN+rVV10": {"on_each_member's_sign": {"agree": 2, "disagree": 0}, "on_each_pair's_order": {"agree": 0, "disagree": 0, "too_close_to_tell": 1}, "mean_difference": 0.0135, "mean_absolute_difference_as_percent_of_the_mean_size": 8.0, "mean_absolute_difference_in_changes_between_members_as_percent_of_their_mean_size": null}, "RPBE against r²SCAN+rVV10": {"on_each_member's_sign": {"agree": 0, "disagree": 0, "too_close_to_tell": 2}, "on_each_pair's_order": {"agree": 0, "disagree": 0, "too_close_to_tell": 1}, "mean_difference": -0.164, "mean_absolute_difference_as_percent_of_the_mean_size": 97.6, "mean_absolute_difference_in_changes_between_members_as_percent_of_their_mean_size": null}}}, {"quantity": "Ehrlich–Schwoebel barrier, by exchange, in eV", "methods_and_checks": ["Plane-wave PAW in the DFT code. Sites and paths were searched on a learned potential that was corrected to each member's first method, and were converged in every semilocal one, while any hybrid's values are single points. The steps lie only four to six rows apart, and wider terraces weren't tried. That, the slab's thinness and its k-mesh can each move a small value by a large part of itself. An Ehrlich–Schwoebel barrier is the descent's saddle less that of the terrace's hop. Against 5 measured barriers along steps, r²SCAN+rVV10's median error is 35% (0.27 eV), and against 10 measured Ehrlich–Schwoebel barriers it is 0.15 eV (120% of their mean size), with 0.68 eV the worst. PBEsol's are 39% and 136%, and RPBE's 30% and 98%. Always guessing the median measured value would err by 18% and 0.05 eV (44%), so both miss our marks. It was noticed afterwards that one measured descent probably counts from a trap at the step's brink. Counted so, r²SCAN+rVV10's median error falls to 0.10 eV (85%), which still misses. Real steps have kinks, at which descent can be easier."], "members": [{"member": "a B step (with a triangular microfacet) of Mg(0001)", "note": "Its own record lists a doubt, and the adatom is only metastable on the surface.", "r²SCAN+rVV10": -0.116, "PBEsol": -0.11, "RPBE": -0.095}, {"member": "an A step (with a square microfacet) of Mg(0001)", "r²SCAN+rVV10": -0.081, "PBEsol": -0.124, "RPBE": -0.037}], "agreement": {"margin": 0.02, "all methods": {"on_each_member's_sign": {"agree": 2, "disagree": 0}, "on_each_pair's_order": {"agree": 0, "disagree": 0, "too_close_to_tell": 1}}, "PBEsol against r²SCAN+rVV10": {"on_each_member's_sign": {"agree": 2, "disagree": 0}, "on_each_pair's_order": {"agree": 0, "disagree": 0, "too_close_to_tell": 1}, "mean_difference": -0.0185, "mean_absolute_difference_as_percent_of_the_mean_size": 24.9, "mean_absolute_difference_in_changes_between_members_as_percent_of_their_mean_size": 140.0}, "RPBE against r²SCAN+rVV10": {"on_each_member's_sign": {"agree": 2, "disagree": 0}, "on_each_pair's_order": {"agree": 1, "disagree": 0}, "mean_difference": 0.0325, "mean_absolute_difference_as_percent_of_the_mean_size": 33.0, "mean_absolute_difference_in_changes_between_members_as_percent_of_their_mean_size": 65.7}}}, {"quantity": "energy at the step's foot, from the terrace, in eV", "methods_and_checks": ["Plane-wave PAW in the DFT code. Sites and paths were searched on a learned potential that was corrected to each member's first method, and were converged in every semilocal one, while any hybrid's values are single points. The steps lie only four to six rows apart, and wider terraces weren't tried. That, the slab's thinness and its k-mesh can each move a small value by a large part of itself. It is negative where the step's foot binds the adatom more strongly than the terrace does. It wasn't checked against measurements."], "members": [{"member": "a B step (with a triangular microfacet) of Mg(0001)", "note": "Its own record lists a doubt, and the adatom is only metastable on the surface.", "r²SCAN+rVV10": -0.71, "PBEsol": -0.721, "RPBE": -0.531}, {"member": "an A step (with a square microfacet) of Mg(0001)", "r²SCAN+rVV10": -0.765, "PBEsol": -0.776, "RPBE": -0.586}], "agreement": {"margin": 0.02, "all methods": {"on_each_member's_sign": {"agree": 2, "disagree": 0}, "on_each_pair's_order": {"agree": 1, "disagree": 0}}, "PBEsol against r²SCAN+rVV10": {"on_each_member's_sign": {"agree": 2, "disagree": 0}, "on_each_pair's_order": {"agree": 1, "disagree": 0}, "mean_difference": -0.011, "mean_absolute_difference_as_percent_of_the_mean_size": 1.5, "mean_absolute_difference_in_changes_between_members_as_percent_of_their_mean_size": 0.0}, "RPBE against r²SCAN+rVV10": {"on_each_member's_sign": {"agree": 2, "disagree": 0}, "on_each_pair's_order": {"agree": 1, "disagree": 0}, "mean_difference": 0.179, "mean_absolute_difference_as_percent_of_the_mean_size": 24.3, "mean_absolute_difference_in_changes_between_members_as_percent_of_their_mean_size": 0.0}}}, {"quantity": "adsorption energy at the step's foot, in eV", "methods_and_checks": ["Plane-wave PAW in the DFT code. Sites and paths were searched on a learned potential that was corrected to each member's first method, and were converged in every semilocal one, while any hybrid's values are single points. The steps lie only four to six rows apart, and wider terraces weren't tried. That, the slab's thinness and its k-mesh can each move a small value by a large part of itself. An adsorption energy is from the clean slab and the free atom, and is negative where the atom binds. Against 26 measured adsorption energies of metal atoms, nearly all on metals, r²SCAN+rVV10's median error is 26% (0.53 eV; always guessing the measured median gives 15%), and it binds too strongly in 21. That misses our mark of 10%."], "members": [{"member": "a B step (with a triangular microfacet) of Mg(0001)", "note": "Its own record lists a doubt, and the adatom is only metastable on the surface.", "r²SCAN+rVV10": -3.029, "PBEsol": -3.097, "RPBE": -2.279}, {"member": "an A step (with a square microfacet) of Mg(0001)", "r²SCAN+rVV10": -3.062, "PBEsol": -3.131, "RPBE": -2.314}], "agreement": {"margin": 0.02, "all methods": {"on_each_member's_sign": {"agree": 2, "disagree": 0}, "on_each_pair's_order": {"agree": 1, "disagree": 0}}, "PBEsol against r²SCAN+rVV10": {"on_each_member's_sign": {"agree": 2, "disagree": 0}, "on_each_pair's_order": {"agree": 1, "disagree": 0}, "mean_difference": -0.0685, "mean_absolute_difference_as_percent_of_the_mean_size": 2.2, "mean_absolute_difference_in_changes_between_members_as_percent_of_their_mean_size": 3.0}, "RPBE against r²SCAN+rVV10": {"on_each_member's_sign": {"agree": 2, "disagree": 0}, "on_each_pair's_order": {"agree": 1, "disagree": 0}, "mean_difference": 0.749, "mean_absolute_difference_as_percent_of_the_mean_size": 24.6, "mean_absolute_difference_in_changes_between_members_as_percent_of_their_mean_size": 6.1}}}]}